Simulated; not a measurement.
{"formula": "GeS", "space_group": "P3m1", "property": "refractive index and optical absorption", "method": {"name": "r²SCAN+rVV10 by independent particles, moved to HSE06's gap, without excitons, local fields, phonons or spin–orbit coupling", "program": "dft", "known_error": "In our tests on 54 crystals with direct gaps over 1.2 eV, it missed the refractive index measured below the gap by 3% on average, while Abbe numbers were about a quarter too high, and absorption near the edge was often only half the measured."}, "notes": ["Local fields would lower the index and the absorption most for light polarised perpendicular to its layers. In our tests on four layered semiconductors, that index less the one within the layers was 0.2 to 0.6 too high, so a large birefringence may be half the real one, and a small one many times too small or of the wrong sign.", "The onsets share the error of HSE06's gap. In our tests on 150 semiconductors to which it gave 1 to 4 eV, HSE06 missed the measured gap by 0.3 eV on average, and was up to about 1 eV too narrow in ionic ones."], "caution": "The crystal's structure or ground state is in some doubt; see the notes after the results.", "structure": {"cell": {"a": 3.469, "c": 4.555}, "sites": [["Ge", "1a", 0, 0, 0], ["S", "1b", "1/3", "2/3", 0.2957]], "relaxed_in": "r²SCAN+rVV10", "starting_structure": "a calculated one from the Alexandria database"}, "values": {"refractive_index_at_long_wavelengths": 2.77, "electronic_permittivity": 7.67, "refractive_index_at_589_nm": 3.04, "refractive_index_at_589_nm_by_polarisation": {"across c": 3.13, "along c": 2.87}, "birefringence_at_long_wavelengths": 0.253, "birefringence_at_589_nm": 0.259, "abbe_number": null, "onset_of_direct_absorption_at_1_per_μm_eV": 2.78, "onset_above_band_gap_eV": 1.61, "onset_of_direct_absorption_at_10_per_μm_eV": 2.93, "direct_absorption_at_589_nm_per_μm": 0, "efficiency_of_an_ideal_solar_cell_0.5_μm_thick_by_direct_absorption_percent": 3.5}, "measured": ["Measured on GeS (Pnma): electronic permittivity 14.8 (along c).", "Measured on GeS (Pnma): refractive index 3.5 (single crystal, 298 K, zero-frequency limit, electronic part only).", "Measured on GeS (Pnma): refractive index 3.267 (at 589 nm).", "Measured on GeS (Pnma): refractive index 3.48 (at 589 nm)."], "ground_state": {"method": "r²SCAN+rVV10", "program": "dft", "energy_above_hull_meV_per_atom": 86, "magnetic_order": "none"}, "notes_on_the_results": {"notes": ["Every transition is moved up by 0.36 eV, which makes the least direct gap 2.48 eV, as in HSE06. The band gap in HSE06 is 1.16 eV, and without phonons nothing is absorbed between the two.", "The transition across r²SCAN+rVV10's least direct gap, at A, is allowed: its Kane energy 2|p|²/m is 2.01 eV, as a mean over polarisations (0.00 across c and 6.0 along c).", "Some polarisation reaches 1 per μm at 2.51 eV, and at 2.81 eV all of them do, a spread of 0.30 eV. By axis, it is first reached at 2.81 eV across c and 2.51 eV along c.", "Up to 9 eV, the mean ε₂, smoothed by 0.1 eV, has peaks of 15 at 4.1 eV and 19 at 5.4 eV.", "The mean index rises by 0.3003 from 656 to 486 nm, for an Abbe number of 6.8, which doesn't count, since the crystal absorbs at or near those wavelengths.", "Sunlight (AM1.5G) offers 41.8 mA/cm² above the band gap of 1.16 eV, of which a film 500 nm thick on a mirror, with no reflection at its front, absorbs 4.6 by direct transitions. With only the radiative loss of a perfect absorber with that gap, a film's efficiency would be 3.5%. With so indirect a gap a real film also absorbs with a phonon's help, as silicon does, and could be far more efficient.", "The remaining notes are on the crystal's structure and ground state.", "Another structure of this formula, a measured one (COD 2107064) in space group Pnma, lies 66 meV per atom below the crystal.", "At its size, the gap in r²SCAN+rVV10 is typically 20 to 40% too narrow, by our tests, and can be under half the real one."]}, "run_times": {"this_property": ["HSE06 single point with band energies (2 atoms, 384 k-points, bands at 3 k-points): 12 s on 16 vCPUs (AMD EPYC).", "r²SCAN+rVV10 single point with independent-particle optics (2 atoms, 800 k-points, 20 bands, k·p interpolation between the k-points): 13 s on 4 vCPUs (AMD EPYC).", "r²SCAN+rVV10 single point with independent-particle optics (2 atoms, 800 k-points, 1 k-point for the optics, 5 empty bands): 7 s on 4 vCPUs (AMD EPYC).", "Together these used 4.5 vCPU-minutes."]}}